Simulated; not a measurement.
{"formula": "Co2PdGe2", "space_group": "P4/mbm", "property": "magnetic ordering temperature, exchange couplings and magnons", "method": {"name": "r²SCAN linear response, with a classical Monte Carlo", "program": "The DFT code and UppASD 6.0.2"}, "notes": ["The spins are turned slightly, with all the electrons free to relax, and the energy is mapped on E = −Σ J e·e over pairs of unit vectors, so a positive J favours parallel spins.", "The Curie–Weiss temperature is much rougher than an ordering temperature, and can have the wrong sign where couplings compete.", "A coupling's neighbours are the number of such pairs that an atom of its first site has, on average.", "The remaining notes are on the crystal's structure and ground state.", "r²SCAN puts the magnetic metals Cr, Fe and Co too low in energy beside many of their compounds, so one that has been made can seem unstable, most of all where that element is among its competing phases.", "r²SCAN can give a metal moments that are too large, or that the real one lacks, and can choose the wrong order."], "caution": "Some of these results are doubtful; see the notes after them.", "values": {"neel_temperature_K": 112, "mean_field_temperature_K": 142, "curie_weiss_temperature_K": -40, "model_keeps_the_order": true, "magnon_bandwidth_meV": 273, "fastest_magnon_speed_km_per_s": 58, "slowest_magnon_speed_km_per_s": 43, "mean_spins_with_what_they_induce_μB": {"Co": 0.53}, "chief_couplings": [{"pair": "Co–Co", "distance_Å": 2.69, "neighbours": 1, "spins": "parallel", "J_meV": -5.01}, {"pair": "Co–Co", "distance_Å": 2.76, "neighbours": 2, "spins": "parallel", "J_meV": 5.33}, {"pair": "Co–Co", "distance_Å": 3.71, "neighbours": 4, "spins": "opposed", "J_meV": -4.49}, {"pair": "Co–Co", "distance_Å": 3.85, "neighbours": 2, "spins": "parallel", "J_meV": -0.52}, {"pair": "Co–Co", "distance_Å": 5.25, "neighbours": 2, "spins": "parallel", "J_meV": -2.45}, {"pair": "Co–Co", "distance_Å": 5.51, "neighbours": 2, "spins": "parallel", "J_meV": 1.8}, {"pair": "Co–Co", "distance_Å": 5.93, "neighbours": 4, "spins": "parallel", "J_meV": 2.68}, {"pair": "Co–Co", "distance_Å": 6.65, "neighbours": 8, "spins": "opposed", "J_meV": 0.72}]}, "structure": {"cell": {"a": 6.799, "c": 2.756}, "sites": [["Co", "4g", 0.1401, 0.6401, 0], ["Pd", "2b", 0, 0, 0.5], ["Ge", "4h", 0.3458, 0.8458, 0.5]], "relaxed_in": "r²SCAN", "starting_structure": "a calculated one from the Alexandria database"}, "ground_state": {"method": "r²SCAN", "program": "dft", "energy_above_hull_meV_per_atom": 141, "magnetic_order": "antiferromagnetic"}, "notes_on_the_results": {"notes": ["In this calculation it is a metal.", "All of one atom's couplings add up to: Co +36.7 meV. In such a sum each counts as positive where it favours this order. The model fades them out between 12 and 24 Å, and each sum is of the faded ones, though the chief couplings are given whole. Couplings that aren't listed change these sums markedly. In the model, parallel spins lie 24 meV per spin above this order, with the structure held.", "In the model this order is stable against every small turn, so no spiral, canting or other order lies lower.", "Moments this small change their size as they turn, which the model leaves out, so the temperatures may be wrong by a factor of two or more. Couplings that oppose this order cancel 47% of those that favour it. The Monte Carlo's figure is sensitive to errors in that share.", "The magnons are from linear spin-wave theory without anisotropy. The higher magnons would be broadened by the electrons' spin flips. The model holds these small moments at a fixed size, so its magnons may be far off.", "The response is on a k-mesh of 750 points, with a smearing of 0.1 eV.", "A metal's distant couplings converge slowly. In our test on 142 metals of up to 16 atoms, by the force theorem, a k-mesh 1.5 times as fine, with the couplings faded out by 36 Å, changed the mean-field temperature by a median 1%. It changed those stiffnesses and magnon speeds that we would give as values by a median 3%, and one in ten by over 14%, and it reversed the order's stability against small turns in 9 of the metals."]}, "run_times": {"this_property": ["r²SCAN single point (10 atoms, 108 k-points, spin-polarised, light settings): 14 s on 4 vCPUs (Intel Xeon).", "r²SCAN single point with exchange couplings (10 atoms, 750 k-points, spin-polarised): 6.1 min on 16 vCPUs (Intel Xeon).", "UppASD, classical Heisenberg Monte Carlo temperature scan with the model's ground state and spin waves (4 spins and 3,574 couplings per cell, supercells of some thousands of spins): 5.7 min on 4 vCPUs (AMD EPYC).", "Together these used 2.0 vCPU-hours."]}}